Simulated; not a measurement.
{"molecule": "Zr(OiPr)3", "what": "How triisopropoxozirconium ionises, takes up an electron and breaks into ions, in the gas", "formula": "C9H21O3Zr", "ligands": {"OiPr": "isopropoxo"}, "about": "Each species is calculated as one molecule in vacuum, in its lowest form found. Molecules are chosen to fill series, and some have never been made.", "series": ["The ions of M(OiPr)3, in the gas", "The ions of ZrX3, in the gas", "The ions of ZrCl₃₋ₙ(OiPr)ₙ, in the gas", "The ions of Zr(OiPr)ₙ, in the gas", "Ions by the loss of OiPr from M(OiPr)3, in the gas", "Ions by the loss of X from ZrX3, in the gas", "Ions by the loss of OiPr from Zr(OiPr)ₙ, in the gas"], "method": {"program": "PySCF 2.15.1, with density fitting. Our own code converges most of its orbitals, by direct minimisation, moves the atoms, and does some of its sums in a faster order.", "structures": "Relaxed in ωB97X-D3(BJ) and def2-TZVP (def2-SVP on C and H past 12 atoms), with core potentials beyond Kr, and with diffuse s and p functions for an anion. Differences of its forces gave the harmonic vibrations. Hirshfeld's charges and spins rest on spherical, spin-restricted Hartree–Fock atoms in their ground configurations, with fractional fillings.", "search": "A neutral's shapes, conformers and spins were searched with the learned potential OrbMol-v2, and then with DFT. Each ion was relaxed in its likely spins, first in def2-SVP, from the neutral's structure, from forms that the potential proposed and, with up to 8 atoms, from stretched and bent ones. It's the lowest form that any start reached, even if its bonds changed. Other isomers weren't searched for, and may lie lower.", "energies": "Differences of single points on those structures, with all electrons and scalar relativity (X2C), in x2c-TZVPPall with diffuse s, p and d functions (on H, x2c-TZVPall with a diffuse s). Each electronic state is the lowest found in ωB97X-D3(BJ), and the other methods start from it. Open shells are unrestricted, and so is a singlet where that was found to lower it. The main method is ωB97M-V, whose VV10 term is added after convergence, and B2GP-PLYP is a double hybrid. Each species has the spin that is lowest in ωB97M-V, unless all three other functionals put another lower. PBE0, and r²SCAN more so, tend to spread a hole or an extra electron too widely, which makes such ions too stable. An anion counts only if it holds its electron, in ωB97M-V and at its own structure, since the energy of one that doesn't depends on the basis.", "shared_terms": "Every method's value includes the same spin–orbit shift, from two-component X2C with Boettger's screening, in a split-valence basis, with 30% exact and 70% non-collinear Slater exchange, whose spin part is scaled where a transition metal's spin would otherwise change. In tests that scaling itself lowered a state by up to 0.14 eV (2% of an ionisation energy), and which states had it isn't recorded. The shift can also miss much of a degenerate level's lowering, which matters most in small radicals of heavy metals. Adiabatic values and thresholds are for 0 K, with the same unscaled zero-point energies. Vertical ones have none. An affinity is positive where the anion lies below the neutral.", "neutrals_whose_search_was_refined_in_PBE0-D3(BJ)_in_dft": ["Zr(OiPr)3", "OiPr"]}, "checks_against_measurements": ["On 24 measured vertical ionisation energies of transition metals' compounds (d⁰ and d¹⁰ halides and oxides, metallocenes and two carbonyls), ωB97M-V is off by a mean of 0.22 eV (2.3%), which passes the limit of 5% that was set beforehand, as do its trends. It had no case like this one, so this counts as unchecked.", "On 23 measured adiabatic ionisation energies of transition metals' compounds (small oxides, carbonyls, Cp compounds and three monofluorides), ωB97M-V is off by a mean of 0.22 eV (2.9%), which passes the limit of 5% that was set beforehand, as do its trends. It had no case like this one, so this counts as unchecked.", "On 36 measured adiabatic electron affinities of transition metals' compounds (mostly oxides and carbonyls, with only two halides), ωB97M-V is off by a mean of 0.20 eV (9.8%), which passes the limit of 12% that was set beforehand, as do its trends. It had no case like this one, so this counts as unchecked.", "On 14 measured vertical detachment energies (two thirds of them of metal halides' closed-shell anions), ωB97M-V is off by a mean of 0.13 eV (2.7%), but that is too few to judge. It gave no value for 1 more. Its mean signed error is -2.0%, and its largest is 0.22 eV. Its differences between related molecules are 17% off, and 5 of the 5 that are clearly not zero have the right sign. The other methods' mean errors are PBE0-D3(BJ) 11.1% on 14, r²SCAN-D4 15.0% on 14, B2GP-PLYP-D3(BJ) 5.4% on 14, CCSD(T) 1.2% on 14.", "On 16 measured thresholds of dissociative ionisation (of halomethanes, three hydrides and three carbonyls), ωB97M-V is off by a mean of 0.25 eV (2.1%), which passes the limit of 3% that was set beforehand, as do its trends. It had no case like this one, so this counts as unchecked.", "Vertical affinities and the other thresholds have no check of their own."], "check_of_the_search": "120 of these molecules, of up to 25 atoms, were drawn at random and calculated again from other starts, with twice the search. Of 63 main-group ones, 59 kept their ionisation energies and adiabatic affinity within 0.05 eV (about 0.5% of an ionisation energy), and in 1 a value changed by over 0.2 eV or only one search found the ion. Of 57 with a transition metal, 54 kept their ionisation energies and adiabatic affinity within 0.05 eV (about 0.5% of an ionisation energy), and in none a value changed by over 0.2 eV or only one search found the ion.", "check_in_a_second_code": "Psi4 1.11 repeated ωB97M-V's single points for 56 small molecules drawn at random, from its own first guess and with no search for the electronic state. Of 99 adiabatic ionisation energies and affinities, 88 agree within 0.02 eV (about 0.2% of an ionisation energy, or 1% of an affinity), and 9 differ by over 0.1 eV. In 8 of those Psi4's total energies are the higher, as they would be if it stopped in a higher state. The median difference is 0.3 meV. ", "doubts": ["Some of these results are doubtful; see the notes after them."], "ionisation": {"vertical_ionisation_energy": {"eV": {"ωB97M-V": 5.87, "PBE0-D3(BJ)": 5.87, "r²SCAN-D4": 5.87, "B2GP-PLYP-D3(BJ)": 5.79}, "agreement": "They agree on its sign, and span 0.08 eV (1% of ωB97M-V's).", "of_which_eV": {"spin–orbit": 0.0}}, "adiabatic_ionisation_energy": {"eV": {"ωB97M-V": 5.62, "PBE0-D3(BJ)": 5.58, "r²SCAN-D4": 5.59, "B2GP-PLYP-D3(BJ)": 5.55}, "agreement": "They agree on its sign, and span 0.07 eV (1% of ωB97M-V's).", "of_which_eV": {"zero-point": 0.06, "spin–orbit": 0.0}}, "the_ion's_relaxation_from_the_neutral's_structure_in_ωB97M-V_eV": -0.31, "the_orbital_that_is_emptied_in_ωB97M-V": {"percent_on": {"Zr 4d": 62, "Zr 5s": 34}, "rms_radius_Å": 1.7, "without_that_electron_it_is_a": "singlet"}}, "attachment": {"vertical_electron_affinity": {"eV": {"ωB97M-V": 0.18, "PBE0-D3(BJ)": 0.13, "r²SCAN-D4": 0.11, "B2GP-PLYP-D3(BJ)": 0.24}, "agreement": "They agree on its sign, and span 0.13 eV (72% of ωB97M-V's).", "of_which_eV": {"spin–orbit": 0.0}}, "adiabatic_electron_affinity": {"eV": {"ωB97M-V": 0.28, "PBE0-D3(BJ)": 0.2, "r²SCAN-D4": 0.19, "B2GP-PLYP-D3(BJ)": 0.29}, "agreement": "They agree on its sign, and span 0.10 eV (36% of ωB97M-V's).", "of_which_eV": {"zero-point": 0.06, "spin–orbit": 0.0}}, "anion's_vertical_detachment_energy": {"eV": {"ωB97M-V": 0.29, "PBE0-D3(BJ)": 0.22, "r²SCAN-D4": 0.2, "B2GP-PLYP-D3(BJ)": 0.32}, "agreement": "They agree on its sign, and span 0.12 eV (41% of ωB97M-V's).", "of_which_eV": {"spin–orbit": 0.0}}, "the_ion's_relaxation_from_the_neutral's_structure_in_ωB97M-V_eV": -0.04, "the_extra_electron's_orbital_in_the_relaxed_anion_in_ωB97M-V": {"percent_on": {"Zr 4d": 49, "Zr 5s": 43, "beyond the free atoms' filled and partly filled shells": 5}, "rms_radius_Å": 2.4, "without_that_electron_it_is_a": "doublet"}}, "breaking": {"a_threshold_is": "The least energy that an electron has to bring, for two parts at rest in their lowest forms. An ion can appear later than that, since no barrier or rate of breaking is calculated, and attachment happens only at the molecule's resonances, which aren't calculated either. A negative threshold means that the step gives out energy. To break a bond into neutrals or an ion pair, an electron usually has to excite the molecule first, which can take several eV more than the energy given. Only the breaks that are listed were calculated, and another, such as one within a ligand or the loss of H2 or HX, may need less.", "breaks": [{"parts": [{"species": "Zr(OiPr)2", "name": "diisopropoxozirconium", "spins": {"Zr(OiPr)2": "singlet", "Zr(OiPr)2⁺": "doublet", "Zr(OiPr)2⁻": "doublet"}, "in_ωB97M-V_eV": {"adiabatic ionisation energy": 5.59, "adiabatic electron affinity": 0.65}}, {"species": "OiPr", "name": "isopropoxyl radical", "spins": {"OiPr": "doublet", "OiPr⁺": "singlet", "OiPr⁻": "singlet"}, "in_ωB97M-V_eV": {"adiabatic ionisation energy, to OiPr⁺ (rearranged)": 5.56, "adiabatic electron affinity": 1.72}, "notes": ["OiPr⁺ has 1 stretched or broken C–H bond (1.89 Å) and 1 new O–H contact at a bonding distance (0.98 Å).", "In the search's def2-SVP, the lowest form with the neutral's bonds is a triplet 4.2 eV higher, which may not be a minimum."]}], "thresholds": [{"bond dissociation energy at 0 K": "Zr(OiPr)3 → Zr(OiPr)2 + OiPr", "eV": {"ωB97M-V": 5.19, "PBE0-D3(BJ)": 5.13, "r²SCAN-D4": 5.13, "B2GP-PLYP-D3(BJ)": 5.39}, "agreement": "They agree on its sign, and span 0.26 eV (5% of ωB97M-V's).", "of_which_eV": {"zero-point": -0.07, "spin–orbit": -0.02}}, {"dissociative ionisation": "e⁻ + Zr(OiPr)3 → Zr(OiPr)2⁺ + OiPr + 2 e⁻", "eV": {"ωB97M-V": 10.77, "PBE0-D3(BJ)": 10.59, "r²SCAN-D4": 10.56, "B2GP-PLYP-D3(BJ)": 10.83}, "agreement": "They agree on its sign, and span 0.27 eV (3% of ωB97M-V's).", "of_which_eV": {"zero-point": -0.05, "spin–orbit": 0.0}, "dissociation_energy_of_Zr(OiPr)3⁺_into_these_in_ωB97M-V_eV": 5.16}, {"dissociative ionisation": "e⁻ + Zr(OiPr)3 → Zr(OiPr)2 + OiPr⁺ (rearranged) + 2 e⁻", "eV": {"ωB97M-V": 10.75, "PBE0-D3(BJ)": 10.78, "r²SCAN-D4": 10.82, "B2GP-PLYP-D3(BJ)": 10.98}, "agreement": "They agree on its sign, and span 0.23 eV (2% of ωB97M-V's).", "of_which_eV": {"zero-point": -0.02, "spin–orbit": -0.02}, "dissociation_energy_of_Zr(OiPr)3⁺_into_these_in_ωB97M-V_eV": 5.13}, {"dissociative attachment": "e⁻ + Zr(OiPr)3 → Zr(OiPr)2⁻ + OiPr", "eV": {"ωB97M-V": 4.54, "PBE0-D3(BJ)": 4.57, "r²SCAN-D4": 4.58, "B2GP-PLYP-D3(BJ)": 4.74}, "agreement": "They agree on its sign, and span 0.20 eV (4% of ωB97M-V's).", "of_which_eV": {"zero-point": -0.12, "spin–orbit": -0.01}, "dissociation_energy_of_Zr(OiPr)3⁻_into_these_in_ωB97M-V_eV": 4.82}, {"dissociative attachment": "e⁻ + Zr(OiPr)3 → Zr(OiPr)2 + OiPr⁻", "eV": {"ωB97M-V": 3.46, "PBE0-D3(BJ)": 3.5, "r²SCAN-D4": 3.46, "B2GP-PLYP-D3(BJ)": 3.62}, "agreement": "They agree on its sign, and span 0.16 eV (5% of ωB97M-V's).", "of_which_eV": {"zero-point": -0.12, "spin–orbit": -0.02}, "dissociation_energy_of_Zr(OiPr)3⁻_into_these_in_ωB97M-V_eV": 3.74}, {"ion pair": "e⁻ + Zr(OiPr)3 → Zr(OiPr)2⁺ + OiPr⁻ + e⁻", "eV": {"ωB97M-V": 9.05, "PBE0-D3(BJ)": 8.96, "r²SCAN-D4": 8.89, "B2GP-PLYP-D3(BJ)": 9.05}, "agreement": "They agree on its sign, and span 0.16 eV (2% of ωB97M-V's).", "of_which_eV": {"zero-point": -0.1, "spin–orbit": 0.0}}]}], "notes": ["In ωB97M-V the lowest dissociative ionisation here is e⁻ + Zr(OiPr)3 → Zr(OiPr)2 + OiPr⁺ (rearranged) + 2 e⁻, at 10.75 eV. Another is lower in PBE0-D3(BJ), r²SCAN-D4 and B2GP-PLYP-D3(BJ).", "Of the thresholds given, the lowest whose ion keeps its own bonds is e⁻ + Zr(OiPr)3 → Zr(OiPr)2⁺ + OiPr + 2 e⁻, at 10.77 eV.", "In ωB97M-V the lowest dissociative attachment here is e⁻ + Zr(OiPr)3 → Zr(OiPr)2 + OiPr⁻, at 3.46 eV. It's the lowest in the other methods too."]}, "structures": [{"species": "Zr(OiPr)3", "spin": "doublet", "⟨S²⟩_in_ωB97M-V": 0.75, "in_ωB97X-D3(BJ)": {"parts": [{"part": "Zr", "count": 1, "Hirshfeld_charge_e": 0.63, "Hirshfeld_spin": 0.95}, {"part": "OiPr", "count": 3, "distances_Å": {"Zr–O": 1.933}, "Hirshfeld_charge_e": -0.21, "Hirshfeld_spin": 0.02}], "angles_degrees": {"O–Zr–O": [120]}, "zero_point_energy_eV": 8.023, "atoms_Å": "Zr 0.000 0.000 0.000; C -1.796 -2.793 2.329; C -1.639 -1.299 2.599; C -2.983 -0.594 2.756; O -0.910 -0.699 1.556; H -2.325 -3.292 3.156; H -0.809 -3.267 2.211; H -2.369 -2.951 1.401; H -1.060 -1.167 3.533; H -3.581 -0.710 1.838; H -3.554 -1.014 3.600; H -2.833 0.482 2.938; C 1.717 -1.025 -3.510; C 1.056 -1.949 -2.492; C 2.010 -3.024 -1.977; O 0.569 -1.193 -1.409; H 2.583 -0.518 -3.055; H 2.067 -1.590 -4.390; H 1.005 -0.257 -3.851; H 0.191 -2.446 -2.971; H 1.504 -3.664 -1.238; H 2.369 -3.660 -2.802; H 2.882 -2.555 -1.492; C 0.050 3.669 -1.825; C 0.276 3.305 -0.360; C -0.746 3.957 0.566; O 0.233 1.906 -0.208; H 0.797 3.173 -2.463; H 0.127 4.757 -1.978; H -0.953 3.341 -2.145; H 1.288 3.642 -0.064; H -1.764 3.634 0.292; H -0.559 3.664 1.611; H -0.699 5.055 0.498"}}, {"species": "Zr(OiPr)3⁺", "spin": "singlet", "starts_relaxed": {"by the learned potential": 40, "by DFT": 3}, "in_ωB97X-D3(BJ)": {"parts": [{"part": "Zr", "count": 1, "Hirshfeld_charge_e": 1.14}, {"part": "OiPr", "count": 3, "distances_Å": {"Zr–O": 1.87}, "Hirshfeld_charge_e": -0.05}], "angles_degrees": {"O–Zr–O": [112]}, "zero_point_energy_eV": 8.078, "atoms_Å": "Zr 0.000 0.000 0.000; C -3.147 -2.259 0.878; C -2.730 -0.963 1.555; C -3.710 0.179 1.342; O -1.440 -0.568 1.050; H -4.103 -2.612 1.294; H -2.395 -3.046 1.036; H -3.280 -2.104 -0.205; H -2.583 -1.134 2.634; H -3.854 0.368 0.266; H -4.688 -0.076 1.778; H -3.351 1.102 1.822; C -1.175 -2.538 -2.761; C 0.184 -1.861 -2.701; C 0.444 -0.909 -3.857; O 0.281 -1.129 -1.464; H -1.981 -1.785 -2.787; H -1.253 -3.152 -3.671; H -1.327 -3.194 -1.890; H 0.979 -2.623 -2.656; H 1.427 -0.425 -3.756; H 0.430 -1.459 -4.810; H -0.334 -0.130 -3.899; C -0.808 2.871 -2.578; C -0.628 3.038 -1.078; C -1.893 3.472 -0.356; O -0.180 1.787 -0.523; H 0.125 2.528 -3.051; H -1.092 3.830 -3.036; H -1.606 2.140 -2.792; H 0.184 3.756 -0.877; H -2.707 2.751 -0.535; H -1.721 3.553 0.727; H -2.220 4.456 -0.725"}}, {"species": "Zr(OiPr)3⁻", "spin": "singlet", "spins_relaxed": ["singlet", "triplet"], "starts_relaxed": {"by the learned potential": 72, "by DFT": 6}, "in_ωB97X-D3(BJ)": {"parts": [{"part": "Zr", "count": 1, "Hirshfeld_charge_e": 0.14}, {"part": "OiPr", "count": 3, "distances_Å": {"Zr–O": 1.964}, "Hirshfeld_charge_e": -0.38}], "angles_degrees": {"O–Zr–O": [120, 121]}, "zero_point_energy_eV": 7.965, "atoms_Å": "Zr 0.000 0.000 0.000; C -1.722 -2.810 2.295; C -1.549 -1.329 2.643; C -2.896 -0.652 2.909; O -0.871 -0.670 1.628; H -2.223 -3.363 3.110; H -0.737 -3.268 2.109; H -2.321 -2.908 1.375; H -0.945 -1.266 3.574; H -3.522 -0.700 2.004; H -3.433 -1.137 3.745; H -2.741 0.410 3.156; C 1.724 -0.872 -3.459; C 1.088 -1.894 -2.512; C 2.096 -2.958 -2.071; O 0.547 -1.255 -1.405; H 2.544 -0.347 -2.941; H 2.125 -1.355 -4.367; H 0.975 -0.120 -3.756; H 0.270 -2.405 -3.063; H 1.611 -3.676 -1.391; H 2.505 -3.509 -2.937; H 2.926 -2.481 -1.524; C 0.366 3.629 -1.920; C 0.399 3.292 -0.427; C -0.724 4.001 0.335; O 0.316 1.920 -0.244; H 1.185 3.107 -2.440; H 0.470 4.715 -2.093; H -0.587 3.286 -2.357; H 1.368 3.649 -0.017; H -1.702 3.667 -0.048; H -0.674 3.742 1.405; H -0.653 5.098 0.232"}}], "notes_on_the_results": {"doubts": ["The methods disagree on the spin of Zr(OiPr)2: the triplet is lower in r²SCAN-D4, by up to 0.02 eV. The relaxed Zr(OiPr)2 is taken as the singlet in every method.", "In ωB97M-V, Zr(OiPr)2 is a mixture of spins (⟨S²⟩ is 0.46, against 0.00 for a pure singlet), and no energy is corrected for that."]}, "run_times": ["ωB97X-D3(BJ) relaxations of a neutral species, with its vibrations, and its single points in four functionals and with spin–orbit coupling, and its ions at that structure, its Hartree–Fock orbitals and its dipole in small fields, in PySCF (34 atoms): 3,748 s on 16 vCPUs (AMD EPYC).", "search over the ions' shapes, conformers and spins, with the learned potential OrbMol-v2, 3 runs (11 to 34 atoms): 86 to 352 s each on 4 vCPUs (AMD EPYC, Intel Xeon).", "ωB97X-D3(BJ) relaxations of a cation, with its vibrations, and its single points in four functionals and with spin–orbit coupling, in PySCF (34 atoms): 2,497 s on 16 vCPUs (AMD EPYC).", "ωB97X-D3(BJ) relaxations of an anion, with its vibrations, and its single points in four functionals and with spin–orbit coupling, in PySCF (34 atoms): 6,947 s on 16 vCPUs (AMD EPYC).", "search over shapes, conformers and spins, with the learned potential OrbMol-v2 (23 atoms): 150 s on 4 vCPUs (AMD EPYC).", "ωB97X-D3(BJ) relaxations of a neutral species, with its vibrations, and its single points in four functionals and with spin–orbit coupling, and its ions at that structure, its Hartree–Fock orbitals and its dipole in small fields, in PySCF (23 atoms): 4,190 s on 8 vCPUs (Intel Xeon).", "ωB97X-D3(BJ) relaxations of a cation, with its vibrations, and its single points in four functionals and with spin–orbit coupling, in PySCF (23 atoms): 2,236 s on 8 vCPUs (AMD EPYC).", "ωB97X-D3(BJ) relaxations of an anion, with its vibrations, and its single points in four functionals and with spin–orbit coupling, in PySCF (23 atoms): 3,840 s on 8 vCPUs (AMD EPYC).", "ωB97X-D3(BJ) relaxations of a neutral species, with its vibrations, and its single points in four functionals and with spin–orbit coupling, and its ions at that structure, its Hartree–Fock orbitals and its dipole in small fields, in PySCF (11 atoms): 657 s on 4 vCPUs (AMD EPYC).", "ωB97X-D3(BJ) relaxations of a cation, with its vibrations, and its single points in four functionals and with spin–orbit coupling, in PySCF (11 atoms): 291 s on 4 vCPUs (AMD EPYC).", "ωB97X-D3(BJ) relaxations of an anion, with its vibrations, and its single points in four functionals and with spin–orbit coupling, in PySCF (11 atoms): 451 s on 4 vCPUs (AMD EPYC)."]}